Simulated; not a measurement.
{"fragment": "HBr", "formula": "HBr", "face": "NbSi₂(10-12)", "about": "Part of a network of reactions for the thermal atomic layer deposition of NbSi2 on itself. The slab was cut from the crystal at rev-vdW-DF2's lattice (a = 4.810, c = 6.607 Å), and is 7.6 Å thick, with its lowest 52% of atoms held and Si outermost. In rev-vdW-DF2 it had the lowest surface energy, by only 1 to 3%, of 24 endings of 6 low-index faces that aren't polar, each in its smallest cell, at chemical potentials midway between those of the film's equilibria with its two neighbouring solids. In rev-vdW-DF2's tests of this slab with Cl, CO and an adatom, a finer k-mesh than the energies' moved an energy of adsorption by up to 0.006 eV (0.5%), a wider cell (where the site was the same) by 0.01 eV (1.0%), and more held layers by 0.03 eV (2.5%), where the percentages are of those energies' mean size.", "method": "Plane-wave PAW DFT. rev-vdW-DF2 made the structures and vibrations, from starts that learned potentials proposed, and r²SCAN+rVV10, optB88-vdW and RPBE are single points on those structures. optB88-vdW is close kin to rev-vdW-DF2, so their agreement shows little, and RPBE has no dispersion, so it binds large fragments too weakly. A star marks what is adsorbed. Each fragment is alone in its cell on a clean face, where a film that grows is crowded and rough. Energies are electronic, with no zero-point energy unless they say so. The slab is Nb27Si60, with its lowest 45 atoms held, in a cell of 1.53 nm² by 25 Å, with a dipole correction. Its k-mesh is 2×2 shifted for structures and 3×3 shifted for energies, which are extrapolated from a Gaussian smearing of 0.2 eV. Each energy had a search for lower electronic states. rev-vdW-DF2's also tested for a magnet, and the other methods have spin only where it found one. Free molecules and solids were relaxed in rev-vdW-DF2 too, in cells and meshes of their own, and each method has one cutoff for them and the slab. Atoms count as bonded within 1.22 times the sum of their covalent radii plus 0.1 Å, and hollows of different stacking aren't told apart. Wavenumbers are with the slab held still, so by the reduced mass the stretch of a bond to one of its atoms is too low, by up to about half where that atom is much the lighter.", "search": "The learned potential PET-MAD relaxed 32 starts, which were made by docking it at random sites. It then tried 16 changes to the lowest. Another learned potential relaxed 48 more starts. DFT relaxed 5 of the proposed structures.", "known_errors": ["Against 9 binding energies of H, O and small molecules on Ru, Rh and Ir, derived from measurements, the mean absolute error was 0.33 eV (29% of the mean size) in rev-vdW-DF2, 0.49 (43%) in r²SCAN+rVV10, 0.33 (29%) in optB88-vdW and 0.29 (25%) in RPBE. In rev-vdW-DF2, all of them were too strong. RPBE's error is mostly that of NH₃ and two alkanes, which it binds too weakly or not at all. In rev-vdW-DF2, 7 differences between them of over 0.2 eV (0.61 on average) were 25% off, and 100% had the right sign. So rev-vdW-DF2 missed our pass mark (0.2 eV and 25%, with differences under 50% off and 85% right in sign). Trends between faces are barely tested. No measured case had a halogen, a precursor or a large ligand, or was on Mo or a compound.", "A random 75 early fragments were searched again, about three times as hard and from another seed. In rev-vdW-DF2 that found a state over 0.1 eV lower (3% of a mean formation energy) in 6 of them, by at most 0.8 eV. The larger ones among them had had about 50 to 65 starts on PET-MAD, where later ones have 112."], "first_starts_that_became_something_else_on_PET-MAD": {"Br* + H*": 13}, "adsorption_energy_eV": {"reaction": "HBr(g) → HBr*", "rev-vdW-DF2": -0.26, "r²SCAN+rVV10": -0.28, "optB88-vdW": -0.3, "RPBE": 0.04, "range": "0.34 eV, 155% of their mean size (0.04 eV without RPBE)", "signs": "differ, but only by RPBE's"}, "desorption": {"about": "Whole, by detailed balance with an ideal gas, assuming that every collision sticks with no barrier, on 15 sites a nm². It may react sooner. The adsorbate's atoms vibrate harmonically on a rigid slab, with imaginary modes and those under 50 cm⁻¹ raised to that, which understates the entropy of what is loosely bound.", "°C": [200, 300, 400], "rev-vdW-DF2_zero_point_change_on_adsorbing_eV": 0.02, "free_energy_of_adsorption_at_10_Pa_eV": {"rev-vdW-DF2": [0.75, 0.95, 1.15], "r²SCAN+rVV10": [0.74, 0.94, 1.14], "optB88-vdW": [0.71, 0.92, 1.12]}, "log10_rate_constant_per_s": {"rev-vdW-DF2": [11.9, 12.3, 12.5], "r²SCAN+rVV10": [11.8, 12.2, 12.4], "optB88-vdW": [11.6, 12.0, 12.3], "range": [0.3, 0.3, 0.2]}, "unbound_at_this_structure_or_too_weakly_bound_for_a_rate_in": ["RPBE"]}, "in_rev-vdW-DF2": {"bonded": "no bond to the slab", "bonds_to_the_slab_Å": "none, and the nearest contact is 2.49 Å", "own_bonds_Å": {"Br1–H2": 1.47}, "bader_charge_e": -0.09, "bader_charges_e": {"Br1": -0.2, "H2": 0.11}, "work_function_eV": {"clean": 4.98, "with_it": 5.17}, "largest_move_of_a_slab_atom_Å": 0.06, "wavenumbers_cm-1": "12 24 44 277 330 2094", "poses_and_their_eV_above_it_on_the_structures_mesh": [["no bond to the slab", 0.0], ["Br to 1 Nb", 0.04], ["Br to 1 Nb", 0.08]], "structure_Å": "Br1 0.00 0.00 2.97; H2 -0.71 -0.60 1.83"}, "run_times": ["a search for a fragment's poses with the learned potential PET-MAD (89 atoms): 99 s on 16 vCPUs (AMD EPYC).", "relaxations with a learned potential, and not DFT (89 atoms): 7 s on one shared H100.", "rev-vdW-DF2 relaxation of a slab, 6 runs (87 to 89 atoms): 33 to 433 s each on 16 vCPUs (AMD EPYC, Intel Xeon).", "rev-vdW-DF2 single point on a slab, with a search for lower electronic states, 3 runs (87 to 89 atoms): 16 to 286 s each on 16 vCPUs (AMD EPYC, Intel Xeon).", "r²SCAN+rVV10 single point on a slab, with a search for lower electronic states, 2 runs (87 to 89 atoms): 89 to 149 s each on 16 vCPUs (AMD EPYC).", "optB88-vdW single point on a slab, with a search for lower electronic states, 2 runs (87 to 89 atoms): 37 to 48 s each on 16 vCPUs (AMD EPYC).", "RPBE single point on a slab, with a search for lower electronic states, 2 runs (87 to 89 atoms): 24 to 28 s each on 16 vCPUs (AMD EPYC).", "rev-vdW-DF2 force constants of an adsorbate by finite differences in the DFT code (89 atoms): 359 s on 16 vCPUs (Intel Xeon)."]}